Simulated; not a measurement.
{"material": "WSiGeN₄ (N–Ge–N–W–N–Si–N from the bottom) on WSiGeN₄ (N–Si–N–W–N–Ge–N from the bottom), antiparallel", "series": ["One layer on WSiGeN₄ (N–Si–N–W–N–Ge–N from the bottom), antiparallel, on a common lattice: the upper layer changes", "WSiGeN₄ (N–Ge–N–W–N–Si–N from the bottom) on one layer, antiparallel, on a common lattice: the lower layer changes", "Bilayers of one compound, of MoSi₂N₄'s type, with a centre of inversion: the compound changes"], "method": "Plane-wave PAW DFT in VASP, with static nuclei and a dipole correction, for a free-standing stack. It's relaxed in r²SCAN+rVV10 at 550 eV and 15×15 k-points, and again in each of rev-vdW-DF2, optB86b-vdW and LDA, on that method's own lattice. The lattice is the lone layer's. HSE06-D3(BJ) gives single points on the r²SCAN+rVV10 structures, at 450 eV and 6×6 k-points. Levels are generalised Kohn–Sham ones, on the mesh and the lines of symmetry, or for HSE06 on its mesh and at the main method's edges and valleys. Spin–orbit coupling is left out unless it's named, and starts with spin were tried in r²SCAN+rVV10. Each layer's type of structure is assumed, and it may never have been made in that form. The whole upper layer is shifted along the cell's long diagonal, and at each shift only its mean place in the plane is held. Each stacking keeps its symmetry, which in the hollows is threefold. Barriers and stresses are read from a Fourier series through those energies and slopes. Real bilayers switch by moving their walls, so the barrier gives no coercive field. The FFT grids are set by hand, so that compared runs share them, and VASP warns wherever one is under its accurate size.", "definitions": "In the eclipsed stacking the facing anions lie over each other, and the hollow ones are a third and two thirds of the cell's long diagonal from it. A stacking's letters are its planes' sites from the bottom, with capitals for the anions and a space between layers. Two layers are parallel if the sites run the same way from the first plane of each to its second. The binding energy is against the layers alone on the same lattice, per area of one interface, and a spacing is between the facing planes of atoms.", "known_errors": ["Against measurements, r²SCAN+rVV10's mean absolute error, as a share of their mean, is 16% for the steps of BN's and four dichalcogenides' parallel stacks of 2 to 6 layers (chiefly Wang et al., arXiv:2108.07659, and Cao et al., arXiv:2407.20303; 14 values, mostly too low; 18% in changes between like cases, with 13 of 16 the right way; mark met); 2.8% for a BN bilayer's steps up to 1.7 GPa (arXiv:2609.30491; 5 values, mostly too high; 13% in changes between like cases, with 10 of 10 the right way; mark met); 6% for the splittings at K between the layers of WSe₂ (2 values; 36% in changes between like cases, with 1 of 1 the right way; mark met); 7% for bilayers' shear modes (10 values, mostly too low; 29% in changes between like cases, with 4 of 4 the right way; mark met); 6% for their breathing modes (7 values, mostly too low; 48% in changes between like cases, with 5 of 5 the right way; mark met); 51% for a shear wall's width in WS₂ (Weston et al., arXiv:1911.12664, who don't define it; 1 value, too high; mark missed); 0.3% for hexagonal layers' lattice constants, against their bulk crystals' (11 values, mostly too high; 2.2% in changes between like cases, with 53 of 53 the right way; mark met); 1.6% for the distances between layers' middles, against their bulk crystals' (13 values, mostly too high; 3.4% in changes between like cases, with 67 of 67 the right way; mark met). The marks are our own, and were set beforehand.", "Barriers and binding energies weren't checked against measurements. In an early sample of these bilayers, the bridge's energy differs from the RPA's by 6% (40 cases, and 30% at worst) in r²SCAN+rVV10, and by 77% (40 cases, mostly above, and 124% at worst) in HSE06-D3(BJ). Neither the RPA nor HSE06-D3(BJ) has its own spacings, on which that energy depends steeply.", "The LDA has no long-range dispersion. Its binding energies in an early sample of bilayers differ from r²SCAN+rVV10's by 34% (144 cases, mostly below, and 50% at worst).", "In an early sample, Quantum ESPRESSO differs from VASP by 7% (47 cases, mostly below, and at worst −9.9 against +1.9 mV) in the step, and 11% (56 cases, mostly below, and 18% at worst) in the bridge's energy. Each such percentage is the sum of the differences' sizes over the sum of the values'. A later case can differ by more than the sample's worst.", "A Janus layer's own step differs between the codes through Quantum ESPRESSO's potentials, which were made for PBE. In one MoSSe layer its step is 11% under VASP's with PseudoDojo's and 5% over with SG15's, while harder potentials move VASP's by under 2%.", "Band edges and gaps weren't checked against measurements. These methods' gaps, HSE06's included, are usually under a free layer's quasiparticle gap."], "layers_from_the_bottom": [{"layer": "WSiGeN₄ (N–Si–N–W–N–Ge–N from the bottom)", "structure": "of MoSi₂N₄'s type", "r²SCAN+rVV10": {"own_lattice_constant_A": 2.945, "strain_percent": 0.0, "size_of_its_own_step_V": 0.501}}, {"layer": "WSiGeN₄ (N–Ge–N–W–N–Si–N from the bottom)", "structure": "of MoSi₂N₄'s type", "r²SCAN+rVV10": {"own_lattice_constant_A": 2.945, "strain_percent": 0.0, "size_of_its_own_step_V": 0.501}}], "symmetry": "The pair has a centre of inversion at every shift, so no stacking has a dipole, and it isn't a sliding ferroelectric.", "lattice_constant_A": {"r²SCAN+rVV10": 2.945, "rev-vdW-DF2": 2.959, "optB86b-vdW": 2.957, "LDA": 2.932}, "binding_energy_in_the_lower_hollow_meV_per_A2": {"r²SCAN+rVV10": 30.14, "LDA": 12.57}, "stackings": {"first hollow": {"sites": "AbBcBbA BaAcAaB", "spacing_A": {"r²SCAN+rVV10": 2.779, "rev-vdW-DF2": 2.829, "optB86b-vdW": 2.814, "LDA": 2.762}, "upward_force_left_on_the_upper_layer_eV_per_A_per_cell": {"HSE06-D3(BJ)": -0.06}, "shear_mode_of_rigid_layers_per_cm": {"r²SCAN+rVV10": 20.0, "rev-vdW-DF2": 17.7, "optB86b-vdW": 18.0, "LDA": 19.3}, "breathing_mode_of_rigid_layers_per_cm": {"r²SCAN+rVV10": 30.0, "rev-vdW-DF2": 26.5, "optB86b-vdW": 27.0, "LDA": 26.2}, "gap_eV": {"r²SCAN+rVV10": 1.676, "rev-vdW-DF2": 1.537, "rev-vdW-DF2 with spin–orbit coupling": 1.511, "optB86b-vdW": 1.544, "LDA": 1.507, "HSE06": 2.099}, "valence_and_conduction_edges_against_the_vacuum_above_eV": {"r²SCAN+rVV10": [-4.922, -3.246], "rev-vdW-DF2": [-5.082, -3.546], "rev-vdW-DF2 with spin–orbit coupling": [-5.098, -3.587], "optB86b-vdW": [-5.041, -3.497], "LDA": [-5.05, -3.543], "HSE06": [-5.228, -3.129]}, "their_places": {"r²SCAN+rVV10": ["Γ, with 50% and 50% on the layers from the bottom", "K, with 50% and 50% on the layers from the bottom"], "rev-vdW-DF2 with spin–orbit coupling": ["Γ, with 50% and 50% on the layers from the bottom", "K, with 50% and 50% on the layers from the bottom"], "HSE06": ["Γ, with 50% and 50% on the layers from the bottom", "K, with 50% and 50% on the layers from the bottom"]}}, "second hollow": {"sites": "AbBcBbA CbBaBbC", "energy_over_the_first_hollow_meV_per_cell": {"r²SCAN+rVV10": 38.22, "rev-vdW-DF2": 31.1, "optB86b-vdW": 31.69, "LDA": 37.25, "HSE06-D3(BJ)": 52.35}, "spacing_A": {"r²SCAN+rVV10": 2.946, "rev-vdW-DF2": 2.998, "optB86b-vdW": 2.977, "LDA": 3.013}, "upward_force_left_on_the_upper_layer_eV_per_A_per_cell": {"HSE06-D3(BJ)": -0.051}, "shear_mode_of_rigid_layers_per_cm": {"r²SCAN+rVV10": 10.3, "rev-vdW-DF2": 8.9, "optB86b-vdW": 9.3, "LDA": 7.4}, "breathing_mode_of_rigid_layers_per_cm": {"r²SCAN+rVV10": 25.7, "rev-vdW-DF2": 22.9, "optB86b-vdW": 23.7, "LDA": 19.3}, "gap_eV": {"r²SCAN+rVV10": 1.703, "rev-vdW-DF2": 1.565, "rev-vdW-DF2 with spin–orbit coupling": 1.538, "optB86b-vdW": 1.571, "LDA": 1.547, "HSE06": 2.123}, "valence_and_conduction_edges_against_the_vacuum_above_eV": {"r²SCAN+rVV10": [-4.948, -3.245], "rev-vdW-DF2": [-5.109, -3.544], "rev-vdW-DF2 with spin–orbit coupling": [-5.125, -3.586], "optB86b-vdW": [-5.068, -3.496], "LDA": [-5.088, -3.541], "HSE06": [-5.25, -3.128]}, "their_places": {"r²SCAN+rVV10": ["Γ, with 50% and 50% on the layers from the bottom", "K, with 50% and 50% on the layers from the bottom"], "rev-vdW-DF2 with spin–orbit coupling": ["Γ, with 50% and 50% on the layers from the bottom", "K, with 50% and 50% on the layers from the bottom"], "HSE06": ["Γ, with 50% and 50% on the layers from the bottom", "K, with 50% and 50% on the layers from the bottom"]}}, "bridge": {"sites": "midway between the hollows", "energy_over_the_first_hollow_meV_per_cell": {"r²SCAN+rVV10": 34.57, "LDA": 31.41, "HSE06-D3(BJ)": 46.09}, "spacing_A": {"r²SCAN+rVV10": 2.946, "LDA": 2.988}, "upward_force_left_on_the_upper_layer_eV_per_A_per_cell": {"HSE06-D3(BJ)": -0.056}}, "eclipsed": {"sites": "AbBcBbA AcCbCcA", "energy_over_the_first_hollow_meV_per_cell": {"r²SCAN+rVV10": 90.68, "rev-vdW-DF2": 71.11, "optB86b-vdW": 75.29, "LDA": 64.47, "HSE06-D3(BJ)": 120.64}, "spacing_A": {"r²SCAN+rVV10": 3.384, "rev-vdW-DF2": 3.4, "optB86b-vdW": 3.374, "LDA": 3.523}, "upward_force_left_on_the_upper_layer_eV_per_A_per_cell": {"HSE06-D3(BJ)": -0.064}}}, "sliding_between_the_hollows": {"methods_agree_on_the_lower_hollow": "yes", "barrier_from_the_lower_hollow_meV_per_cell": {"r²SCAN+rVV10": 40.46, "LDA": 37.91}, "barrier_from_the_lower_hollow_meV_per_A2": {"r²SCAN+rVV10": 5.388, "LDA": 5.09}, "barrier_from_the_higher_hollow_meV_per_cell": {"r²SCAN+rVV10": 2.23, "LDA": 0.65}, "largest_shear_stress_out_of_the_lower_hollow_MPa": {"r²SCAN+rVV10": 1152.0, "rev-vdW-DF2": 923.0, "optB86b-vdW": 958.0, "LDA": 1076.0}}, "r²SCAN+rVV10_along_the_long_diagonal": {"shift_from_the_eclipsed_stacking_A": [0.0, 0.85, 1.7, 2.125, 2.55, 2.975, 3.4, 4.25], "energy_meV_per_cell": [90.68, 58.31, 0.0, 14.74, 34.57, 40.43, 38.22, 66.4], "spacing_A": [3.384, 3.106, 2.779, 2.85, 2.946, 2.959, 2.946, 3.167]}, "r²SCAN+rVV10_structure_in_the_first_hollow": {"cell_A": [[2.5501, -1.4723, 0.0], [2.5501, 1.4723, 0.0], [0.0, 0.0, 32.0]], "fractional_positions": {"N": "0.0000 0.0000 0.2330; 0.3333 0.3333 0.3020; 0.3333 0.3333 0.3794; 0.0000 0.0000 0.4566; 0.3333 0.3333 0.5434; 0.0000 0.0000 0.6206; 0.0000 0.0000 0.6980; 0.3333 0.3333 0.7670", "Si": "0.3333 0.3333 0.2477; 0.0000 0.0000 0.7523", "W": "0.6667 0.6667 0.3408; 0.6667 0.6667 0.6592", "Ge": "0.3333 0.3333 0.4372; 0.0000 0.0000 0.5628"}}, "run_times": ["r²SCAN+rVV10 relaxation in VASP, 6 runs (7 to 14 atoms): 170 to 1,331 s each on 16 vCPUs (AMD EPYC).", "r²SCAN+rVV10 relaxation in VASP, 6 runs (14 atoms): 854 to 1,586 s each on 32 vCPUs (AMD EPYC, Intel Xeon).", "r²SCAN+rVV10 single point and bands in VASP, 2 runs (14 atoms): 322 to 376 s each on 32 vCPUs (AMD EPYC).", "r²SCAN+rVV10 single points in VASP, 2 runs (14 atoms): 1,075 to 1,519 s each on 16 vCPUs (AMD EPYC).", "rev-vdW-DF2 relaxation in VASP, 2 runs (7 atoms): 233 to 334 s each on 8 vCPUs (AMD EPYC).", "rev-vdW-DF2 relaxation in VASP, 8 runs (14 atoms): 346 to 806 s each on 16 vCPUs (AMD EPYC, Intel Xeon).", "rev-vdW-DF2 single point and bands in VASP, 2 runs (14 atoms): 142 to 223 s each on 32 vCPUs (Intel Xeon).", "rev-vdW-DF2 single point and bands with spin–orbit coupling in VASP, 2 runs (14 atoms): 831 to 834 s each on 32 vCPUs (AMD EPYC).", "rev-vdW-DF2 single points in VASP, 2 runs (14 atoms): 765 to 1,089 s each on 16 vCPUs (AMD EPYC).", "optB86b-vdW relaxation in VASP, 2 runs (7 atoms): 151 to 427 s each on 8 vCPUs (AMD EPYC, Intel Xeon).", "optB86b-vdW relaxation in VASP, 8 runs (14 atoms): 342 to 1,580 s each on 16 vCPUs (AMD EPYC, Intel Xeon).", "optB86b-vdW single point and bands in VASP, 2 runs (14 atoms): 176 to 227 s each on 32 vCPUs (AMD EPYC).", "optB86b-vdW single points in VASP, 2 runs (14 atoms): 670 to 684 s each on 16 vCPUs (AMD EPYC).", "LDA relaxation in VASP, 2 runs (7 atoms): 128 to 341 s each on 8 vCPUs (AMD EPYC).", "LDA relaxation in VASP, 8 runs (14 atoms): 210 to 872 s each on 16 vCPUs (AMD EPYC, Intel Xeon).", "LDA single point and bands in VASP, 2 runs (14 atoms): 108 to 228 s each on 32 vCPUs (AMD EPYC).", "LDA single points in VASP, 2 runs (14 atoms): 400 to 503 s each on 16 vCPUs (Intel Xeon).", "HSE06-D3(BJ) single point in VASP, 4 runs (14 atoms): 981 to 1,742 s each on 32 vCPUs (AMD EPYC).", "r²SCAN+rVV10 single points with spin in VASP, 2 runs (14 atoms): 1,342 to 1,502 s each on 16 vCPUs (AMD EPYC, Intel Xeon).", "r²SCAN+rVV10 single points of the layers, together and alone, in VASP, 2 runs (14 atoms): 267 to 639 s each on 16 vCPUs (AMD EPYC)."]}